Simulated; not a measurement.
{"formula": "La3Ni2Ru2P4", "space_group": "P-3m1", "property": "orbital make-up of the electronic states", "method": {"name": "r²SCAN, with Löwdin's projections of the states", "program": "our DFT code", "known_error": "In our tests on 61 crystals, our DFT code and VASP agreed within 0.05 eV on a centre and 1 point on a share nine times in ten, but another choice of orbitals often changes a share by 10 to 60% of itself, and typically moves a centre by 0.1 eV, or by 0.3 for an early metal's d and 0.7 for a metal's p."}, "notes": ["Our DFT code projects the states on free atoms' orbitals, made orthogonal by Löwdin's method, and our own script averages over energy, so counts and shares are approximate.", "A shell's centre is the mean energy of the middle 80% of its filled states, over all its element's atoms, and its marks are the means around their 10% and 90% points. Its count includes its share of the bonds, so a formally empty shell has one too.", "Energies are from the Fermi level, and states are counted down to −12 eV, or −17 for La 5d and P 3p. A shell may have gaps between its marks, so its centre is a mean and needn't be a level. Weight in a distant band can pull a mark far out, and the centre too.", "Densities of states are of both spins, and are converged to about 5%, except beside narrow peaks and in dips. Those at the Fermi level are averaged over about 0.1 eV, so beside a steep edge they take in its tail.", "The rest of the states lies in shells that aren't named, such as most elements' outer s, or in no orbital, as between the atoms. Most metals' empty p shells aren't projected on, so their neighbours' counts and shares take in part of that weight.", "The d shell of La is wide enough to take in part of the neighbours' states, so its weight in the filled states and at the Fermi level can be too high.", "The f shell of La is empty in the free atom, so its count is mixed in from other states, and its weight in the filled states and at the Fermi level depends much on the projection."], "values": {"filled_shells": {"La 5d": {"electrons_per_atom": 2.2, "centre_eV": -2.7, "lower_mark_eV": null, "upper_mark_eV": -0.4}, "La 4f": {"electrons_per_atom": 0.2, "centre_eV": -1.95, "lower_mark_eV": -5.3, "upper_mark_eV": -0.3}, "Ni 3d": {"electrons_per_atom": 8.9, "centre_eV": -1.91, "lower_mark_eV": -3.6, "upper_mark_eV": -0.8}, "Ru 4d": {"electrons_per_atom": 7.4, "centre_eV": -2.69, "lower_mark_eV": -5.6, "upper_mark_eV": -0.7}, "P 3p": {"electrons_per_atom": 3.6, "centre_eV": -3.92, "lower_mark_eV": -5.5, "upper_mark_eV": -1.3}}, "states_at_the_fermi_level_per_eV_per_atom": 0.65, "mean_states_per_eV_per_atom_in_ranges_from_the_fermi_level": {"−1.5 to 0 eV": 0.89, "−0.3 to 0 eV": 0.67, "0 to 0.3 eV": 0.61, "0 to 1.5 eV": 0.49}, "shares_at_the_fermi_level_percent": {"La 5d": 34, "Ru 4d": 26, "P 3p": 15, "Ni 3d": 13, "La 4f": 3, "the rest": 9}, "states_at_the_fermi_level_per_eV_per_atom_of_its_element": {"La 5d": 0.81, "La 4f": 0.083, "Ni 3d": 0.47, "Ru 4d": 0.93, "P 3p": 0.26}}, "structure": {"cell": {"a": 3.957, "c": 15.297}, "sites": [["La", "1a", 0, 0, 0], ["La", "2c", 0, 0, 0.2739], ["Ni", "2d", "1/3", "2/3", 0.14], ["Ru", "2d", "1/3", "2/3", 0.5585], ["P", "2d", "1/3", "2/3", 0.4064], ["P", "2d", "1/3", "2/3", 0.864]], "relaxed_in": "r²SCAN", "starting_structure": "a calculated one from the Alexandria database"}, "ground_state": {"method": "r²SCAN", "program": "our DFT code", "energy_above_hull_meV_per_atom": 62, "magnetic_order": "none"}, "notes_on_the_results": {"notes": ["Part of La 5d lies far down, among the s bands, which pull its lower mark down to −8.4 eV, so that isn't given as a value.", "Within 1.5 eV of the Fermi level the density of states, per eV and atom and averaged over about 0.1 eV, is highest (1.35) at −0.85 eV. It stays above half of that from −2.48 to −0.58 eV, which reaches beyond those 1.5 eV. Within 1.5 eV of the Fermi level it is lowest (0.30) at +1.00 eV."]}, "run_times": {"this_property": ["Our DFT code, r²SCAN single point with density of states (11 atoms, 300 k-points, 1,805-point k-mesh for the density of states): 23 s on 16 vCPUs (AMD EPYC)."]}}